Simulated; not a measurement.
{"formula": "Rb2LiMoF6", "space_group": "Fm-3m", "property": "Bader charges", "method": {"name": "r²SCAN+U (U = 2.7 eV on Mo), with Bader's analysis of the density", "program": "our DFT code", "known_error": "In our tests on over 100 crystals, our DFT code's and VASP's mean charges of an element differed by 0.01 e in the median, and by about 0.3 e at most, in perchlorates, where our DFT code's match a calculation with all the electrons."}, "notes": ["A Bader charge is not an oxidation state: in a salt it's usually smaller, and in an alloy it also counts how the atoms share the space.", "Our own script averages the atoms' charges, and gives any maximum of the density on a bond between two like atoms of a non-metal or metalloid to those atoms.", "The remaining notes are on the crystal's structure and ground state.", "The gap in r²SCAN+U may be too narrow, but a U on Mo or W can also open a gap in a crystal that is really a metal.", "r²SCAN+U can choose the wrong magnetic order, or give one to a crystal that really has none."], "caution": "The crystal's structure or ground state is in some doubt; see the notes after the results.", "structure": {"cell": {"a": 8.342}, "sites": [["Rb", "8c", 0.25, 0.25, 0.25], ["Li", "4a", 0, 0, 0], ["Mo", "4b", 0.5, 0.5, 0.5], ["F", "24e", 0.2518, 0, 0]], "relaxed_in": "r²SCAN+U (U = 2.7 eV on Mo)", "starting_structure": "a calculated one from the Materials Project"}, "values": {"mean_charges_e": {"Rb": 0.9, "Li": 0.93, "Mo": 2.13, "F": -0.81}, "mean_basin_volumes_Å3": {"Rb": 22.3, "Li": 3.2, "Mo": 12.2, "F": 14.2}}, "ground_state": {"method": "r²SCAN+U", "program": "our DFT code", "energy_above_hull_meV_per_atom": 0, "magnetic_order": "antiferromagnetic", "kind_of_order_is_decided_in_this_method": false}, "notes_on_the_results": {"notes": ["The remaining notes are on the crystal's structure and ground state.", "The magnetic order is undecided, since the lowest states are too close to rank with confidence."]}, "run_times": {"this_property": ["Our DFT code, r²SCAN+U single point with Bader charges (20 atoms, 216 k-points, spin-polarised): 31 s on 16 vCPUs (Intel Xeon)."]}}